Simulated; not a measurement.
{"step": "MoOCl3* → MoOCl2* + Cl*", "face": "tetragonal MoSi₂(112)", "about": "Part of a network of reactions for the thermal atomic layer deposition of MoSi2 on itself. The slab was cut from the crystal at rev-vdW-DF2's lattice (a = 3.215, c = 7.867 Å), and is 8.3 Å thick, with its lowest 57% of atoms held and Si outermost. In rev-vdW-DF2 it had the lowest surface energy of 19 endings of 9 low-index faces that aren't polar, each in its smallest cell, at chemical potentials midway between those of the film's equilibria with its two neighbouring solids. In rev-vdW-DF2's tests of this slab with Cl, CO and an adatom, a finer k-mesh than the energies' moved an energy of adsorption by up to 0.02 eV (1.8%), a wider cell (where the site was the same) by 0.03 eV (2.3%), and more held layers by 0.09 eV (7.4%), where the percentages are of those energies' mean size. Its outer atoms shift off their symmetric places, in patterns that lie within 0.02 eV a cell of one another. The film is taken to be this form of the crystal, though it may grow in another, or be amorphous.", "method": "Plane-wave PAW DFT in our DFT code. rev-vdW-DF2 made the structures and vibrations, from starts that learned potentials proposed, and r²SCAN+rVV10, optB88-vdW and RPBE are single points on those structures. optB88-vdW is close kin to rev-vdW-DF2, so their agreement shows little, and RPBE has no dispersion, so it binds large fragments too weakly. A star marks what is adsorbed. Each fragment is alone in its cell on a clean face, where a film that grows is crowded and rough. Energies are electronic, with no zero-point energy unless they say so. The slab is Mo24Si60, with its lowest 48 atoms held, in a cell of 1.24 nm² by 25 Å, with a dipole correction. Its k-mesh is 2×2 shifted for structures and 3×3 for energies, which are extrapolated from a Gaussian smearing of 0.2 eV. Each energy had a search for lower electronic states. rev-vdW-DF2's also tested for a magnet, and the other methods have spin only where it found one. Wavenumbers are with the slab held still, so by the reduced mass the stretch of a bond to one of its atoms is too low, by up to about half where that atom is much the lighter. Reactants and products are each at their lowest found, and apart, from runs that aren't among those timed here. For a metal complex that any cycle doses, a whole silane, H2, O2, O3 and N2O, that is only among the forms in which it lands from the gas. Free molecules and solids were relaxed in rev-vdW-DF2 too, in cells and meshes of their own, and each method has one cutoff for them and the slab. Atoms count as bonded within 1.22 times the sum of their covalent radii plus 0.1 Å, and hollows of different stacking aren't told apart.", "search": "The learned potential PET-MAD began 18 scans and 40 guesses with the bonds half made, and refined the lowest, which it also tried at 24 other places. Another learned potential climbed from 32 copies of the lowest tops. DFT tried 4 of the lowest paths, and a lower one may exist. Moves between sites and conformers are taken to be faster than the step. One calculator jumped between all these structures, which is the likely cause of any warning on its trajectory's energy.", "known_errors": ["Against 15 barriers of small molecules on Ru, Rh, Ir and NiAl, derived from measurements (three are those of functionals that match molecular beams, one of them RPBE), the mean absolute error was 0.41 eV (46% of the mean size) in rev-vdW-DF2, 0.50 (55%) in r²SCAN+rVV10, 0.35 (39%) in optB88-vdW and 0.16 (18%) in RPBE. On average rev-vdW-DF2 put the 7 from the gas 0.56 eV (77%) too low, the 5 splittings on the surface 0.29 eV (31%) too low and the 3 recombinations 0.28 eV (22%) too high. In rev-vdW-DF2, 29 differences between them of over 0.2 eV (0.87 on average) were 58% off, and 86% had the right sign. So rev-vdW-DF2 missed our pass mark (0.2 eV and 25%, with differences under 50% off and 85% right in sign). RPBE met it. Trends between faces are barely tested. No measured case had a halogen, a precursor or a large ligand, or was on Mo or a silicide.", "In all 26 whole reactions that were checked against tabulated enthalpies (of metal halides, carbonyls and RuO₄), all four methods put the way from the gaseous precursor to the film too far uphill, by a mean 1.6 to 1.9 eV a molecule (47% to 57% of the mean size). Their spread doesn't show this error, and how it's shared among the steps is unknown.", "A random 162 steps were searched again on PET-MAD alone, about three times as hard and from another seed. In rev-vdW-DF2 its top was over 0.1 eV lower (about 14% of a typical barrier) in 24, and that much higher in 11. Only 10 of the lower ones were converged saddles that lead to the products, and those were at most 0.5 eV lower.", "As a test of the program alone, VASP made r²SCAN+rVV10 single points on the same structures for 1099 steps of smaller fragments without spin. Its barriers differed from our DFT code's by a mean 0.004 eV (0.6% of their mean size), and by at most 0.03."], "outcome": "The top is a saddle that was converged on DFT's forces, with a negative curvature along its mode. DFT relaxations from its two sides gave the structures before and after it. Those could stop at 0.05 eV/Å, so either may be a shelf and no true minimum.", "top_above_the_reactants_eV": {"rev-vdW-DF2": 0.04, "r²SCAN+rVV10": 0.03, "optB88-vdW": 0.01, "RPBE": -0.02, "range": "0.06 eV, of values near zero (0.03 eV without RPBE)"}, "top_above_the_free_molecule_eV": {"rev-vdW-DF2": -3.1, "r²SCAN+rVV10": -3.35, "optB88-vdW": -3.07, "RPBE": -1.44, "range": "1.91 eV, 70% of their mean size (0.28 eV without RPBE)", "signs": "agree"}, "reaction_energy_eV": {"rev-vdW-DF2": -0.94, "r²SCAN+rVV10": -1.12, "optB88-vdW": -0.94, "RPBE": -1.19, "range": "0.25 eV, 24% of their mean size (0.18 eV without RPBE)", "signs": "agree"}, "rates": {"about": "By transition-state theory, at kT/h over the highest in free energy of the top and the two sides, with no tunnelling, diffusion or count of equivalent paths. Where two fragments meet, a constant is per site, and is to be multiplied by both coverages. The adsorbate's atoms vibrate harmonically on a rigid slab, with imaginary modes and those under 50 cm⁻¹ raised to that, which understates the entropy of what is loosely bound.", "°C": [200, 300, 400], "forward": {"rev-vdW-DF2_zero_point_change_to_the_top_eV": -0.01, "rev-vdW-DF2_prefactor_over_the_top_at_300_°C_per_s": "3.0e+12", "log10_rate_constant_per_s": {"rev-vdW-DF2": [12.1, 12.2, 12.2], "r²SCAN+rVV10": [12.3, 12.3, 12.3], "optB88-vdW": [12.4, 12.4, 12.4], "RPBE": [12.7, 12.7, 12.6], "range": [0.6, 0.5, 0.4], "range_without_RPBE": [0.3, 0.2, 0.2]}}, "backward": {"rev-vdW-DF2_zero_point_change_to_the_top_eV": 0.0, "rev-vdW-DF2_prefactor_over_the_top_at_300_°C_per_s": "1.8e+12", "log10_rate_constant_per_s": {"rev-vdW-DF2": [1.9, 3.7, 5.0], "r²SCAN+rVV10": [0.1, 2.2, 3.7], "optB88-vdW": [2.2, 3.9, 5.2], "RPBE": [-0.3, 1.9, 3.5], "range": [2.5, 2.0, 1.7], "range_without_RPBE": [2.1, 1.7, 1.5]}}, "from_the_gas": {"about": "Of an ideal gas that is trapped at every collision, and then either leaves or takes this step, on 15 sites a nm².", "collisions_per_site_and_s_at_10_Pa": [5500.0, 5000.0, 4600.0], "log10_chance_per_collision": {"rev-vdW-DF2": [0.0, 0.0, 0.0], "r²SCAN+rVV10": [0.0, 0.0, 0.0], "optB88-vdW": [0.0, 0.0, 0.0], "RPBE": [0.0, 0.0, 0.0], "range": [0.0, 0.0, 0.0], "range_without_RPBE": [0.0, 0.0, 0.0]}}}, "in_rev-vdW-DF2": {"apart": {"MoOCl3*": "Mo to 2 Mo and 5 Si; Cl to 1 Si (×2); O to 1 Mo and 1 Si", "MoOCl2*": "Mo to 2 Mo and 4 Si; Cl to 1 Si; O to 1 Mo and 1 Si", "Cl*": "Cl to 1 Si"}, "along_the_path": {"before": {"eV_against_the_top_on_the_structures_mesh": -0.04, "parting_Mo1–Cl2_Å": 2.67, "bonded": "Mo to 2 Mo and 5 Si; Cl to 1 Si (×2); O to 1 Mo and 1 Si"}, "top": {"eV_against_the_top_on_the_structures_mesh": 0.0, "parting_Mo1–Cl2_Å": 3.07, "bonded": "Mo to 2 Mo and 5 Si; Cl to 1 Si (×2); O to 1 Mo and 1 Si"}, "after": {"eV_against_the_top_on_the_structures_mesh": -0.26, "parting_Mo1–Cl2_Å": 3.85, "bonded": "Mo to 2 Mo and 5 Si; Cl to 1 Si (×2); O to 1 Mo and 1 Si"}}, "at_the_top": {"bonds_to_the_slab_Å": {"Mo1–Si(s)": [2.5, 2.51, 2.54, 2.61, 3.18], "Mo1–Mo(s)": [3.09, 3.09], "Cl2–Si(s)": [2.15], "Cl3–Si(s)": [2.34], "O5–Si(s)": [1.66], "O5–Mo(s)": [2.21]}, "own_bonds_Å": {"Mo1–Cl3": 2.67, "Mo1–Cl4": 2.41, "Mo1–O5": 2.08}, "bader_charge_e": -2.29, "bader_charges_e": {"Mo1": 0.9, "Cl2": -0.68, "Cl3": -0.62, "Cl4": -0.55, "O5": -1.34}, "work_function_eV": {"clean": 4.58, "with_it": 5.39}, "d_band_centre_of_the_bonded_atoms_when_clean_eV": -0.28, "largest_move_of_a_slab_atom_Å": 0.34, "wavenumbers_cm-1": "53i 56 77 82 92 145 159 174 184 236 287 311 354 390 655", "structure_Å": "Mo1 0.00 0.00 0.75; Cl2 -2.38 1.32 2.17; Cl3 -1.38 -1.82 2.11; Cl4 1.29 1.05 2.49; O5 1.42 -1.52 0.79; Si(s) -0.09 -0.14 -1.76; Mo(s) -0.80 2.29 -1.16; Mo(s) 2.35 -0.82 -1.08; Si(s) 1.59 1.56 -0.38; Si(s) -1.66 -1.76 -0.21; Si(s) -2.36 0.69 0.12; Si(s) 1.04 -2.88 -0.09"}}, "doubts": ["Some of these results are doubtful; see the notes after them."], "notes_on_the_results": {"doubts": ["On PET-MAD the molecule broke as it landed in 13 of 112 tries, so it probably also has a faster way to split than this one."]}, "run_times": ["a search for a fragment's poses with the learned potential PET-MAD (89 atoms): 1,232 s on 16 vCPUs (AMD EPYC).", "a search for a step's saddles with the learned potential PET-MAD (89 atoms): 1,465 s on 16 vCPUs (AMD EPYC).", "rev-vdW-DF2 search for a saddle and its ends in our DFT code, with the learned potential PET-MAD choosing the steps, 2 runs (89 atoms): 379 to 858 s each on 16 vCPUs (AMD EPYC).", "rev-vdW-DF2 relaxation of a slab in our DFT code (84 atoms): 23 s on 16 vCPUs (AMD EPYC).", "rev-vdW-DF2 single point on a slab in our DFT code, with a search for lower electronic states, 3 runs (84 to 89 atoms): 16 to 368 s each on 16 vCPUs (AMD EPYC).", "r²SCAN+rVV10 single point on a slab in our DFT code, with a search for lower electronic states, 2 runs (84 to 89 atoms): 92 to 140 s each on 16 vCPUs (AMD EPYC).", "optB88-vdW single point on a slab in our DFT code, with a search for lower electronic states, 2 runs (84 to 89 atoms): 29 to 60 s each on 16 vCPUs (AMD EPYC).", "RPBE single point on a slab in our DFT code, with a search for lower electronic states, 2 runs (84 to 89 atoms): 41 to 47 s each on 16 vCPUs (AMD EPYC).", "searches for saddles and their ends with a learned potential, and not DFT (89 atoms): 25 s on one shared H100.", "rev-vdW-DF2 force constants of an adsorbate by finite differences in our DFT code (89 atoms): 448 s on 16 vCPUs (AMD EPYC)."]}